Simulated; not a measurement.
{"formula": "Ti4TaRh5", "space_group": "P4/mmm", "property": "magnetic ground state among collinear orders", "method": {"name": "r²SCAN", "program": "dft", "known_error": "On metals with no moment on V to Ni or in an f shell in our tests, it told rightly whether a magnet has a net moment or is an antiferromagnet in 4 of 7, gave moments to 7 of 18 that have no magnetic order, and made weak magnets' moments several times too large. Its competing phases and elements may have used any of our builds. Put on one zero, their energies agreed within 0.13 meV per atom in nine of ten, but about one magnetic run in fifty ended in another state."}, "notes": ["The moments are spins alone, and a site's is that within a sphere whose radius is about 0.4 of its atom's shortest bond.", "A label such as Ti2 counts that element's sites, in the structure's order.", "The values with spin–orbit coupling rest on a further run, with no atom moved and the spins started along c. All the others leave it out."], "caution": "Some of these results are doubtful; see the notes after them.", "structure": {"cell": {"a": 2.932, "c": 17.34}, "sites": [["Ti", "2g", 0, 0, 0.2044], ["Ti", "2g", 0, 0, 0.4009], ["Ta", "1a", 0, 0, 0], ["Rh", "1d", 0.5, 0.5, 0.5], ["Rh", "2h", 0.5, 0.5, 0.1122], ["Rh", "2h", 0.5, 0.5, 0.2976]], "relaxed_in": "r²SCAN", "starting_structure": "a calculated one from the Alexandria database"}, "values": {"magnetic_order": "antiferromagnetic", "kind_of_order_is_decided_in_this_method": false, "net_moment_μB_per_formula_unit": 0.0, "site_moments_μB": {"Ti2": [0.37, -0.37]}, "with_spin_orbit": {"sizes_of_spin_moments_μB": {"Ti": {"from": 0.02, "to": 0.38}}}, "without_it_on_the_same_k_points": {"sizes_of_spin_moments_μB": {"Ti": {"from": 0.02, "to": 0.39}}}, "list_of_orders": [{"order": "the ground state's order (spins opposed in all of the Ti2–Ti2 pairs at 3.43 Å and all at 13.88 Å)", "energy_meV_per_magnetic_atom": -6.9}, {"order": "spins opposed in none of the Ti2–Ti2 pairs at 3.43 Å and all at 13.88 Å", "energy_meV_per_magnetic_atom": -2.5}, {"order": "parallel spins", "energy_meV_per_magnetic_atom": -2.0}, {"order": "no moments", "energy_meV_per_magnetic_atom": 0}]}, "ground_state": {"method": "r²SCAN", "program": "dft", "energy_above_hull_meV_per_atom": 36}, "notes_on_the_results": {"notes": ["By their coarse meshes of k-points, the list's energies can be several meV off.", "The magnetic order is undecided, since the lowest states are too close to rank with confidence. One of them has a net moment of 0.8 μB per formula unit, and the values are for another. Spins are parallel out to 2.93 Å, and opposed in all of the Ti2–Ti2 pairs at 3.44 Å and in none at 4.15 Å. The spins form alternating (001) layers, 3.4 to 13.9 Å apart. DFT often gives a metal weak moments that the real one lacks, so this one's may not be real.", "This is the lowest state found from 14 collinear starts. The list's distances and energies, per magnetic atom, are from rougher runs with fewer k-points, on the structure relaxed from parallel spins. With the two compared states relaxed and with the full k-points, this state lies 3.7 meV per magnetic atom below parallel spins. The atoms that count as magnetic here are half of the Ti."]}}